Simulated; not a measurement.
{"material": "Pm-3m FeRh(110) on P6₃/mmc Al₅C₃N(0001)", "family": "metals on semiconductors and insulators", "design": {"substrate": "Al5C3N", "film": "FeRh", "fit": 1}, "method": "One abrupt interface between two stoichiometric slabs in vacuum, at 0 K, with the film strained to the substrate. Indices are on the axes of each space group's standard setting. Each crystal was relaxed beforehand in r²SCAN+rVV10 in VASP. The learned potential PET-MAD ranked its faces and endings, and with D3 chose the arrangement, and but for magnetic metals and some other magnets set the film's thinning and inner displacements and each slab's far face, which DFT holds as they are. r²SCAN+rVV10 in our DFT code (PAW, 480 eV, dipole correction) relaxed up to 6 Å on each side of the interface, and the same atoms of each slab alone, for up to three pairs of endings. The values are those of the pair with the highest work of separation less the cost of its two cuts, which is the potential's less what the bare slabs gain in DFT. Band edges are those of the unstrained bulk crystals in HSE06, plus any spin–orbit shift from r²SCAN in VASP, lined up by the atoms' potentials in each slab's middle, and followed to the interface along any field there.", "check_against_measurements": {"summary": "The barriers were compared with published measurements on 249 pairs, whatever face was measured and with a pair's two barriers related by its measured gap, and were 0.45 eV off for electrons and 0.53 for holes (root mean square), with the largest misses on wide gaps. Their differences between two substrates under one metal beat predicting none, though for electrons only narrowly without the gaps of over 5 eV, but those between two metals on one substrate didn't: they were 0.44 eV off against 0.38, though 70% of those measured at 0.2 eV or more had the right sign. The works were compared with those of 62 pairs, mostly from liquid drops on ceramics or glass and then raised by 28% (the median by which the solid metals' calculated surface energies exceed their liquids' measured surface tensions), and were 0.76 J/m² too high on average, most of all on nitrides, SiC and diamond, and their differences were worse than predicting none (1.04 against 0.54 J/m²). The dipole is unchecked. Where two metals' barriers were calculated to differ by 0.65 eV or more, the measured difference was typically a third of that, so a ranking of metals is the calculation's, and may not hold in real contacts. The 25 electron barriers that were calculated at 0.6 eV or less, with 1.5 eV or more for holes, were 0.5 eV too low on average. About a fifth of the library was added after this comparison: most of its magnets, ordered alloys and semimetals, every crystal of over 24 atoms, and those with Pr, Nd or a noble gas. Eleven electron barriers with those metals, seven of them Cr's, were then 0.77 eV off, or 0.43 without Cr on BN, which was 2.2 eV too low. Three more were stopped unfinished.", "properties": {"electron barrier": {"bar": "missed, with an error in a change of substrate of 0.63 eV, against a bar of 0.40 and 1.31 for predicting no change", "least_change_taken_as_resolved": "0.65 eV"}, "hole barrier": {"bar": "missed, with an error in a change of substrate of 0.80 eV, against a bar of 0.40 and 1.71 for predicting no change", "least_change_taken_as_resolved": "0.8 eV"}}, "failed": {"a barrier's change between two metals on one substrate": "an error of 0.44 eV, against a bar of 0.40 and 0.38 for predicting no change", "work of separation": "an error in a change of 1.04 J/m², against a bar of 0.45 and 0.54 for predicting no change"}}, "known_limit": "Against measurements of liquid metals on crystals with a gap, this method's works of separation did worse than predicting no change. They are those of ideal, clean faces, and can be many times the measured ones, above all on diamond, SiC and nitrides.", "warnings": ["r²SCAN often makes a magnetic metal's moments too large, as it may FeRh's.", "Nothing tests how far the two crystals would react in time, or whether this interface could be grown. Other faces, endings or oxygen contents can give very different values."], "substrate": {"formula": "Al5C3N", "space_group": "P6_3/mmc", "lattice_lengths_A": [3.322, 3.322, 20.757], "face": "(0001)", "cells_in_the_ending": 1, "outer_planes_before_relaxing": "AlC, Al at 2.2 Å", "on_the_relaxed_bare_face": "each element's outermost atom lies at a depth of 0.0 Å for Al, 0.2 Å for C and 8.4 Å for N", "hse06_gap_eV": 2.3, "r2scan_rvv10_gap_without_spin_orbit_coupling_eV": 1.8, "spin_orbit_coupling_included": false, "bare_ionisation_energy_eV": 4.83, "bare_electron_affinity_eV": 2.53}, "film": {"formula": "FeRh", "space_group": "Pm-3m", "lattice_lengths_A": [2.984, 2.984, 2.984], "face": "(110)", "cells_in_the_ending": 1, "outer_planes_before_relaxing": "FeRh, FeRh at 2.1 Å", "on_the_relaxed_bare_face": "each element's outermost atom lies at a depth of 0.0 Å for Fe and 0.2 Å for Rh", "note": "The lattice lengths are the unstrained crystal's, and the bare levels the strained film's.", "bare_work_function_eV": 4.97}, "fit": "4 cells of FeRh(110) on 5 of Al₅C₃N(0001), with [001] along [1-100], in 47.8 Å² and 138 atoms; the film is strained by −1.6% and −3.6% in the plane and +2.9% along its normal", "values": {"electron_barrier_eV": 0.91, "hole_barrier_eV": 1.39, "work_of_separation_J_per_m2": 1.82, "shortest_distance_across_A": 2.22, "interface_dipole_eV": 1.53}, "standard_errors": {}, "definitions": {"electron_barrier_eV": "The substrate's conduction edge less the Fermi level.", "hole_barrier_eV": "The Fermi level less the substrate's valence edge.", "work_of_separation_J_per_m2": "The energy to part the interface into two relaxed slabs, with the film still strained.", "shortest_distance_across_A": "The shortest distance between an atom of the substrate and one of the film.", "interface_dipole_eV": "How far joining raises the film's levels against the substrate's, from where a common vacuum level puts them."}, "search": ["the learned potential PET-MAD, with D3's dispersion, relaxed 32 placings of 2 pairs of endings, and has a work of separation of 1.70 J/m² for this one", "Al₅C₃N ends, before relaxing and in one cell of its face, in AlC, Al at 2.2 Å", "FeRh ends, before relaxing and in one cell of its face, in FeRh, FeRh at 2.1 Å", "the potential has no spin, and was given V in place of Fe", "in the search, magnetic FeRh kept its bulk's structure throughout"], "other_endings": ["in the same DFT with Al₅C₃N ending in AlN, AlC at 2.1 Å, which ranks 0.55 J/m² behind: electron barrier 0.92 eV, hole barrier 1.38 eV, dipole +1.08 eV and work of separation 1.27 J/m², with a bare ionisation energy of 5.27 eV for Al₅C₃N and Fe–N nearest across (its joined cell's furthest atom, of Rh, moved 0.26 Å)"], "bonding": "shortest distance across 2.22 Å (Fe–C, the film's atom first); contacts within 1.17 times their covalent radii and 0.7 Å of both atoms' shortest: Fe–C 4.2 per nm² at 2.22–2.25 Å, Rh–Al 10.5 per nm² at 2.46–2.93 Å, Fe–Al 14.6 per nm² at 2.62–2.91 Å", "magnetism": ["bulk FeRh is ferromagnetic, with 3.4 µB on Fe and 1.1 µB on Rh and 4.4 µB for each formula unit, which came lowest from 4 collinear starts in VASP's r²SCAN before it was relaxed, by 55 meV for each magnetic atom; longer and non-collinear orders weren't tried, and the real crystal's may differ", "in our DFT code's spheres, which differ from VASP's, its magnetic atoms nearest the interface have 3.2 to 3.3 µB on Fe, against 3.4 µB on Fe at the bare face; inside the slab they have 3.4 µB on Fe", "with spins started as in the bulk, the joined cell has 103.1 µB, and its parts 103.7"], "moments_of_the_structures_atoms_bohr_magnetons": [-0.0, -0.0, 0.0, -0.0, -0.0, -0.0, -0.0, -0.0, -0.0, -0.0, -0.0, -0.0, -0.0, -0.0, 0.0, 0.0, 0.02, -0.01, -0.0, 0.0, 0.0, -0.0, -0.0, 0.0, -0.0, -0.0, -0.0, 0.0, -0.0, -0.0, 0.0, 0.0, -0.0, -0.0, 0.01, -0.01, -0.0, -0.0, 0.0, -0.0, -0.0, -0.0, -0.0, -0.0, -0.0, -0.0, -0.0, -0.0, -0.0, -0.0, 0.0, 0.0, 0.04, -0.01, -0.0, -0.0, -0.0, -0.0, -0.0, 0.0, -0.0, -0.0, -0.0, 0.0, -0.0, -0.0, 0.0, 0.0, -0.0, 0.0, 0.02, -0.01, -0.0, -0.0, 0.0, -0.0, -0.0, -0.0, -0.0, -0.0, -0.0, -0.0, -0.0, -0.0, -0.0, -0.0, 0.0, 0.0, 0.04, -0.01, 3.42, 0.99, 3.4, 1.07, 3.4, 1.08, 3.39, 1.1, 3.37, 1.04, 3.29, 0.93, 3.42, 0.99, 3.41, 1.07, 3.39, 1.08, 3.39, 1.09, 3.38, 1.03, 3.29, 0.87, 3.42, 0.99, 3.41, 1.07, 3.39, 1.08, 3.39, 1.09, 3.36, 1.01, 3.22, 0.81, 3.42, 0.99, 3.41, 1.07, 3.4, 1.08, 3.39, 1.09, 3.38, 1.01, 3.24, 0.89], "structure": {"cell_A": [[0.0, 5.754, 0.0], [-8.306, -2.877, 0.0], [0.0, 0.0, 46.08]], "symbols": "Al N Al C Al C Al C Al Al N Al C Al C Al C Al Al N Al C Al C Al C Al Al N Al C Al C Al C Al Al N Al C Al C Al C Al Al N Al C Al C Al C Al Al N Al C Al C Al C Al Al N Al C Al C Al C Al Al N Al C Al C Al C Al Al N Al C Al C Al C Al Fe Rh Fe Rh Fe Rh Fe Rh Fe Rh Fe Rh Fe Rh Fe Rh Fe Rh Fe Rh Fe Rh Fe Rh Fe Rh Fe Rh Fe Rh Fe Rh Fe Rh Fe Rh Fe Rh Fe Rh Fe Rh Fe Rh Fe Rh Fe Rh", "substrate_atoms": 90, "positions_from_the_learned_potential_A": [[-4.98, 0.96, 7.15], [-6.64, -0.0, 7.01], [-6.64, -0.0, 9.04], [-4.98, 0.96, 9.36], [-4.98, 0.96, 11.27], [-6.64, -0.0, 12.26], [-6.64, 1.92, 13.26], [-6.64, 1.92, 15.17], [-6.64, -0.0, 15.46], [-6.64, 1.92, 17.45], [-6.64, -0.0, 17.45], [-6.64, -0.0, 19.44], [-6.64, 1.92, 19.74], [-6.64, 1.92, 21.65], [-6.64, 0.0, 22.67], [-4.95, 0.95, 23.65], [-4.93, 0.95, 25.59], [-6.63, -0.0, 25.88], [-1.66, 0.96, 7.15], [-3.32, -0.0, 7.01], [-3.32, -0.0, 9.04], [-1.66, 0.96, 9.36], [-1.66, 0.96, 11.27], [-3.32, -0.0, 12.26], [-3.32, 1.92, 13.26], [-3.32, 1.92, 15.17], [-3.32, -0.0, 15.46], [-3.32, 1.92, 17.45], [-3.32, -0.0, 17.45], [-3.32, -0.0, 19.44], [-3.32, 1.92, 19.74], [-3.33, 1.92, 21.64], [-3.33, -0.01, 22.62], [-1.66, 0.95, 23.56], [-1.67, 0.96, 25.45], [-3.26, -0.03, 25.87], [-3.32, 3.83, 7.15], [-4.98, 2.87, 7.01], [-4.98, 2.87, 9.04], [-3.32, 3.83, 9.36], [-3.32, 3.84, 11.27], [-4.98, 2.88, 12.26], [-4.98, -0.96, 13.26], [-4.98, -0.96, 15.17], [-4.98, 2.88, 15.46], [-4.98, -0.96, 17.45], [-4.98, 2.88, 17.45], [-4.98, 2.88, 19.44], [-4.98, -0.96, 19.74], [-4.99, -0.96, 21.65], [-4.99, 2.88, 22.67], [-3.35, 3.84, 23.64], [-3.35, 3.83, 25.58], [-5.0, 2.87, 25.88], [-6.64, -1.92, 7.15], [-8.3, 2.87, 7.01], [-8.3, 2.87, 9.04], [-6.64, -1.92, 9.36], [-6.64, -1.92, 11.27], [0.0, 0.0, 12.26], [-0.0, 1.92, 13.26], [-0.0, 1.92, 15.17], [0.0, 0.0, 15.46], [-0.0, 1.92, 17.45], [0.0, 0.0, 17.45], [0.0, 0.0, 19.44], [-0.0, 1.92, 19.74], [-8.29, -0.95, 21.65], [-8.3, 2.87, 22.62], [-6.68, -1.92, 23.65], [-6.7, -1.93, 25.6], [-0.07, 5.72, 25.87], [-8.3, 0.96, 7.15], [-1.66, 2.87, 7.01], [-1.66, 2.87, 9.04], [-8.3, 0.96, 9.36], [-8.31, 0.96, 11.27], [-1.66, 2.88, 12.26], [-1.66, 4.8, 13.26], [-1.66, 4.8, 15.17], [-1.66, 2.88, 15.46], [-1.66, 4.8, 17.45], [-1.66, 2.88, 17.45], [-1.66, 2.88, 19.44], [-1.66, 4.8, 19.74], [-1.66, 4.77, 21.64], [-1.66, 2.89, 22.65], [-8.28, 0.97, 23.64], [-8.28, 0.95, 25.58], [-1.66, 2.86, 25.81], [-1.64, 1.23, 39.07], [-3.72, -0.21, 39.07], [-3.72, 1.23, 36.9], [-1.64, -0.21, 36.9], [-1.64, 1.23, 34.73], [-3.72, -0.21, 34.73], [-3.72, 1.23, 32.56], [-1.64, -0.21, 32.56], [-1.64, 1.23, 30.39], [-3.72, -0.21, 30.39], [-3.72, 1.23, 28.22], [-1.64, -0.21, 28.22], [-5.79, -1.65, 39.07], [-7.87, 2.66, 39.07], [-7.87, -1.65, 36.9], [-5.79, 2.66, 36.9], [-5.79, -1.65, 34.73], [-7.87, 2.66, 34.73], [-7.87, -1.65, 32.56], [-5.79, 2.66, 32.56], [-5.79, -1.65, 30.39], [-7.87, 2.66, 30.39], [-7.87, -1.65, 28.22], [-5.79, 2.66, 28.22], [-1.64, 4.1, 39.07], [-3.72, 2.66, 39.07], [-3.72, 4.1, 36.9], [-1.64, 2.66, 36.9], [-1.64, 4.1, 34.73], [-3.72, 2.66, 34.73], [-3.72, 4.1, 32.56], [-1.64, 2.66, 32.56], [-1.64, 4.1, 30.39], [-3.72, 2.66, 30.39], [-3.72, 4.1, 28.22], [-1.64, 2.66, 28.22], [-5.79, 1.23, 39.07], [-7.87, -0.21, 39.07], [-7.87, 1.23, 36.9], [-5.79, -0.21, 36.9], [-5.79, 1.23, 34.73], [-7.87, -0.21, 34.73], [-7.87, 1.23, 32.56], [-5.79, -0.21, 32.56], [-5.79, 1.23, 30.39], [-7.87, -0.21, 30.39], [-7.87, 1.23, 28.22], [-5.79, -0.21, 28.22]], "relaxed_positions_A": [[-4.98, 0.96, 7.15], [-6.64, -0.0, 7.01], [-6.64, -0.0, 9.04], [-4.98, 0.96, 9.36], [-4.98, 0.96, 11.27], [-6.64, 0.0, 12.26], [-6.64, 1.92, 13.26], [-6.64, 1.92, 15.17], [-6.64, 0.0, 15.46], [-6.64, 1.92, 17.45], [-6.64, 0.0, 17.45], [-6.64, 0.0, 19.44], [-6.64, 1.92, 19.74], [-6.66, 1.91, 21.65], [-6.64, 0.0, 22.65], [-4.97, 0.96, 23.63], [-4.94, 0.96, 25.54], [-6.57, -0.02, 25.9], [-1.66, 0.96, 7.15], [-3.32, -0.0, 7.01], [-3.32, -0.0, 9.04], [-1.66, 0.96, 9.36], [-1.66, 0.96, 11.27], [-3.32, 0.0, 12.26], [-3.32, 1.92, 13.26], [-3.32, 1.92, 15.17], [-3.32, 0.0, 15.46], [-3.32, 1.92, 17.45], [-3.32, 0.0, 17.45], [-3.32, 0.0, 19.44], [-3.32, 1.92, 19.74], [-3.33, 1.93, 21.65], [-3.32, -0.01, 22.64], [-1.66, 0.96, 23.6], [-1.66, 0.97, 25.5], [-3.29, 0.01, 25.82], [-3.32, 3.83, 7.15], [-4.98, 2.87, 7.01], [-4.98, 2.87, 9.04], [-3.32, 3.83, 9.36], [-3.32, 3.84, 11.27], [-4.98, 2.88, 12.26], [-4.98, -0.96, 13.26], [-4.98, -0.96, 15.17], [-4.98, 2.88, 15.46], [-4.98, -0.96, 17.45], [-4.98, 2.88, 17.45], [-4.98, 2.88, 19.44], [-4.98, -0.96, 19.74], [-4.97, -0.96, 21.65], [-4.98, 2.88, 22.65], [-3.33, 3.82, 23.69], [-3.35, 3.83, 25.64], [-5.05, 2.85, 25.92], [-6.64, -1.92, 7.15], [-8.3, 2.87, 7.01], [-8.3, 2.87, 9.04], [-6.64, -1.92, 9.36], [-6.64, -1.92, 11.27], [0.0, 0.0, 12.26], [0.0, 1.92, 13.26], [0.0, 1.92, 15.17], [0.0, 0.0, 15.46], [0.0, 1.92, 17.45], [0.0, 0.0, 17.45], [0.0, 0.0, 19.44], [0.0, 1.92, 19.74], [-8.3, -0.95, 21.65], [-8.31, 2.87, 22.64], [-6.66, -1.92, 23.63], [-6.69, -1.92, 25.55], [-0.04, 5.76, 25.82], [-8.3, 0.96, 7.15], [-1.66, 2.87, 7.01], [-1.66, 2.87, 9.04], [-8.3, 0.96, 9.36], [-8.31, 0.96, 11.27], [-1.66, 2.88, 12.26], [-1.66, 4.8, 13.26], [-1.66, 4.8, 15.17], [-1.66, 2.88, 15.46], [-1.66, 4.8, 17.45], [-1.66, 2.88, 17.45], [-1.66, 2.88, 19.44], [-1.66, 4.8, 19.74], [-1.66, 4.78, 21.66], [-1.66, 2.89, 22.66], [-8.29, 0.95, 23.68], [-8.26, 0.96, 25.63], [-1.65, 2.86, 25.99], [-1.59, 1.27, 38.98], [-3.67, -0.17, 38.98], [-3.67, 1.27, 36.81], [-1.59, -0.17, 36.81], [-1.59, 1.27, 34.64], [-3.67, -0.17, 34.64], [-3.67, 1.27, 32.46], [-1.6, -0.17, 32.51], [-1.6, 1.23, 30.38], [-3.67, -0.17, 30.32], [-3.74, 1.28, 28.08], [-1.61, -0.1, 28.23], [-5.75, -1.61, 38.98], [-7.82, 2.71, 38.98], [-7.82, -1.61, 36.81], [-5.75, 2.71, 36.81], [-5.75, -1.61, 34.64], [-7.82, 2.71, 34.64], [-7.83, -1.61, 32.46], [-5.75, 2.71, 32.49], [-5.75, -1.6, 30.35], [-7.84, 2.71, 30.31], [-7.76, -1.61, 28.04], [-5.79, 2.7, 28.36], [-1.59, 4.15, 38.98], [-3.67, 2.71, 38.98], [-3.67, 4.15, 36.81], [-1.59, 2.71, 36.81], [-1.59, 4.15, 34.64], [-3.67, 2.71, 34.64], [-3.67, 4.15, 32.47], [-1.6, 2.71, 32.48], [-1.6, 4.19, 30.32], [-3.68, 2.72, 30.33], [-3.6, 4.06, 27.83], [-1.6, 2.68, 28.44], [-5.75, 1.27, 38.98], [-7.82, -0.17, 38.98], [-7.82, 1.27, 36.81], [-5.75, -0.17, 36.81], [-5.75, 1.27, 34.64], [-7.82, -0.17, 34.64], [-7.83, 1.27, 32.47], [-5.75, -0.17, 32.5], [-5.76, 1.26, 30.36], [-7.83, -0.16, 30.32], [-7.92, 1.19, 27.84], [-5.72, -0.17, 28.34]], "largest_force_eV_per_A": 0.035}, "notes_on_the_results": {"warnings": ["Real FeRh is ferromagnetic only above about 370 K, and an antiferromagnet below that (Barton et al., Sci. Rep. 7, 44397)."]}, "run_times": ["structure search with the learned potential PET-MAD and D3 (138 atoms): 310 s on 16 vCPUs (AMD EPYC).", "r²SCAN+rVV10 potentials and edges of a bulk crystal in our DFT code (18 atoms): 10 s on 16 vCPUs (AMD EPYC).", "HSE06 band edges of a bulk crystal in our DFT code (18 atoms): 8 s on 16 vCPUs (AMD EPYC).", "r²SCAN+rVV10 relaxation of a slab in our DFT code, 5 runs (48 to 138 atoms): 54 to 2,635 s each on 16 vCPUs (AMD EPYC, Intel Xeon).", "r²SCAN+rVV10 single point of a slab in our DFT code, 2 runs (138 atoms): 265 to 319 s each on 60 vCPUs (AMD EPYC, Intel Xeon).", "r²SCAN+rVV10 single point of a slab in our DFT code, 3 runs (48 to 90 atoms): 43 to 177 s each on 16 vCPUs (AMD EPYC)."]}